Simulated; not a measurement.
{"material": "amorphous As₃₁Te₅₀Se₁₉", "nominal_atomic_percent": {"As": 31.0, "Se": 19.0, "Te": 50.0}, "how_its_cells_were_made": "A learned potential (a NEP) cooled 6 melts of about 100 atoms (starting temperature 1200 K) at 0.7 K/ps, under 0.3 GPa, and another, PET-MAD, annealed them. VASP, in r²SCAN+rVV10 without spin, then relaxed each glass's atoms and volume at 0 K. The melts were cooled under a load, which was chosen to bring six trial glasses near their measured densities. So fast a quench leaves more disorder than a real glass has, and the composition may really crystallise or unmix.", "cell": "Number 4 of 6. One cell's values scatter about the glass's.", "atoms_in_the_cell": {"As": 32, "Se": 19, "Te": 51}, "structure": {"method": "A learned potential's quench, last relaxed in r²SCAN+rVV10 by our DFT code.", "cubic_cell_side_angstrom": 14.935, "positions_angstrom": {"As": [[2.4, 6.32, 0.66], [2.3, 0.12, 4.86], [5.42, 4.67, 7.66], [14.06, 5.24, 1.73], [12.61, 5.42, 8.24], [9.74, 3.2, 10.5], [9.53, 12.76, 2.69], [8.24, 4.42, 13.74], [12.48, 14.03, 8.64], [11.06, 4.12, 6.81], [6.23, 12.55, 1.24], [0.22, 6.23, 10.83], [2.57, 7.01, 10.39], [6.4, 4.83, 10.81], [2.3, 13.34, 0.96], [11.49, 1.33, 7.83], [5.34, 7.74, 5.8], [14.83, 12.85, 0.42], [14.17, 8.48, 3.7], [10.01, 2.77, 12.96], [5.57, 6.54, 14.09], [2.95, 0.35, 8.74], [4.19, 4.22, 9.79], [0.42, 13.04, 10.03], [2.73, 10.56, 9.18], [10.88, 5.83, 4.98], [0.45, 4.15, 13.57], [9.9, 0.94, 1.01], [5.33, 3.41, 1.6], [8.93, 6.7, 6.28], [14.7, 4.95, 4.15], [14.7, 12.97, 12.44]], "Se": [[2.67, 12.44, 10.68], [13.22, 11.14, 12.6], [1.82, 9.22, 10.98], [9.77, 1.56, 3.34], [2.74, 4.32, 14.34], [6.37, 6.65, 8.54], [13.2, 7.45, 1.69], [12.0, 4.03, 2.26], [0.75, 3.88, 11.2], [10.58, 12.66, 7.95], [14.88, 6.65, 13.17], [8.26, 11.3, 1.21], [1.07, 7.03, 4.12], [6.1, 7.02, 11.79], [9.13, 5.03, 8.02], [3.6, 7.92, 14.24], [10.96, 13.72, 1.02], [1.46, 3.41, 3.79], [12.04, 2.65, 9.82]], "Te": [[3.43, 5.78, 6.21], [13.18, 0.21, 12.79], [12.44, 7.38, 6.4], [4.64, 1.66, 10.23], [8.16, 10.38, 6.54], [0.65, 0.72, 10.04], [3.68, 13.97, 13.72], [2.63, 1.98, 6.72], [7.88, 2.08, 6.92], [10.82, 8.66, 13.5], [7.43, 0.13, 12.81], [12.66, 2.03, 0.83], [9.11, 9.13, 8.78], [1.2, 1.21, 13.39], [11.26, 10.93, 3.48], [6.87, 8.47, 0.36], [9.24, 9.23, 4.24], [5.35, 10.09, 9.41], [7.07, 0.17, 0.66], [14.84, 4.09, 7.7], [14.69, 10.27, 14.86], [5.35, 11.72, 13.89], [1.1, 10.04, 2.58], [8.13, 14.43, 6.04], [4.79, 0.05, 3.91], [10.99, 10.95, 9.84], [14.71, 12.57, 3.02], [8.95, 12.73, 12.63], [5.67, 13.82, 7.22], [4.37, 5.76, 2.37], [14.03, 0.61, 2.87], [7.94, 3.91, 1.4], [5.59, 2.66, 4.16], [10.91, 14.23, 11.4], [6.05, 3.18, 12.99], [1.89, 7.44, 7.85], [1.74, 0.99, 1.26], [9.42, 7.53, 0.63], [13.54, 2.08, 6.25], [13.65, 10.07, 9.1], [6.31, 12.64, 9.66], [7.03, 6.11, 4.54], [13.99, 13.65, 6.48], [13.56, 10.77, 6.49], [11.5, 0.04, 4.51], [8.61, 1.03, 9.51], [11.89, 4.64, 12.88], [4.52, 9.07, 3.72], [4.81, 11.39, 5.35], [10.62, 6.73, 11.55], [2.37, 12.63, 6.04]]}}, "density": {"method": "The volume that VASP's r²SCAN+rVV10 gave after the learned potential's quench.", "known_error": "It was about 4% under the measured density in 32 chalcogenide glasses and films.", "g_per_cm3": 5.19}, "thermal_conductivity": {"method": "Calculated by the harmonic theory of Allen and Feldman, in r²SCAN+rVV10 without spin, by our plane-wave PAW DFT code. That relaxed the cell's atoms again at its volume, to 0.003 eV/Å, and found its force constants by perturbation theory, at 300 eV and Γ. They were interpolated to 4×4×4 wavevectors, with the long-ranged forces of the Born charges. A mode's diffusivity sums its couplings to the others by the heat flux, and we gave that sum's delta function a Gaussian's standard deviation of 0.29 meV, which is four spacings of the lower half of the modes. The modes have Bose–Einstein statistics, and the structure is frozen at every temperature. Anharmonicity, the long free paths of sound waves, any electrons' heat and a film's interfaces are left out.", "known_error": "It usually reads low, and it failed its check on changes. For about 35 chalcogenide glasses and films at room temperature, it gave a median of about 0.75 of the measured value, and 0.6 to 1.15 for eight in ten. Most bulk selenides read about 0.7, as did Ge₂Sb₂Te₅, the best-measured film, while one laboratory's films and two Te-rich glasses mostly read high. It followed the changes among bulk Ge–Ga–Se glasses, but among like tellurides it did worse than assuming none. Other temperatures are unchecked, and many such glasses soften or crystallise below 600 K.", "at_300_k_w_per_m_k": 0.128, "along_x_y_and_z_at_300_k_w_per_m_k": [0.121, 0.141, 0.123], "by_temperature_w_per_m_k": {"100 K": 0.121, "150 K": 0.126, "200 K": 0.127, "250 K": 0.128, "300 K": 0.128, "400 K": 0.129, "500 K": 0.129, "600 K": 0.129}}, "dielectric_response": {"method": "Perturbation theory in r²SCAN+rVV10 by our DFT code, on one shifted k-point, with the ions' part from the harmonic modes at Γ. One soft mode can dominate that part in a cell.", "known_error": "These weren't checked against measurements, and defect levels in a quenched cell's gap can inflate them. In 99 chalcogenide cells the electronic constant was a median 6% above that of a method in VASP, and the static one 9%. In this cell, the program warned that the k-points may be too few for this response.", "electronic_dielectric_constant": 14.4, "static_dielectric_constant": 22.9, "mean_born_charges_e": {"As": 1.31, "Se": -1.56, "Te": -0.24}}, "run_times": ["r²SCAN+rVV10 relaxation, perturbation theory with a field and Allen–Feldman sums in our DFT code (102 atoms): 3,264 s on 16 vCPUs (AMD EPYC)."]}